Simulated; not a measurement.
{"formula": "Dy", "space_group": "P6_3/mmc", "property": "relaxed structure and ground state", "method": {"name": "vdW-DF3-opt2", "program": "VASP 6.6.1", "in_general": "The crystal is relaxed with density functional theory in VASP, a plane-wave PAW code, using vdW-DF3-opt2, a nonlocal van der Waals functional, with spin. DFT starts from a learned potential's guess (PET-MAD or PET-OMat) where that lies near the starting structure, and from the starting structure too where the guess goes far. A few collinear magnetic orders are tried wherever a moment survives, and the relaxation keeps the starting symmetry unless such an order lowers it. All this is at 0 K, for perfectly ordered crystals, without zero-point energy, spin–orbit coupling or a Hubbard U. VASP gives the energies, forces and stresses, and our own optimiser moves the atoms and the cell, with the stress corrected for the finite cutoff.", "caveats": ["Holding 4f in the core can leave false steps in formation energy against La and Lu, which keep it in the valence. We haven't measured them in vdW-DF3-opt2. A frozen 4f shell overstates the lanthanides' contraction. In our r²SCAN tests against measured cells, insulators' volumes were typically 2% too large with Pr or Nd and 1 to 2% too small with Dy to Tm, against 0.5% too large with Y, La or Lu.", "Our PAW files hold the 4f electrons of Dy in the core, as those of a trivalent ion, so its 4f moments and levels are left out unless a method treats that shell by name."]}, "notes": ["Dy is calculated as trivalent, with its 4f electrons held in the core, so their moment and levels are left out.", "Holding 4f in the core can leave false steps in formation energy against La and Lu, which keep it in the valence. We haven't measured them in vdW-DF3-opt2. A frozen 4f shell overstates the lanthanides' contraction. In our r²SCAN tests against measured cells, insulators' volumes were typically 2% too large with Pr or Nd and 1 to 2% too small with Dy to Tm, against 0.5% too large with Y, La or Lu."], "values": {"volume_Å3_per_atom": 30.28, "density_g_per_cm3": 8.91, "formation_energy_eV_per_atom": 0.0, "band_gap_eV": 0.0, "magnetic_order_without_4f_moments": "none"}, "structure": {"cell": {"a": 3.551, "c": 5.546}, "sites": [["Dy", "2c", "1/3", "2/3", 0.25]], "relaxed_in": "vdW-DF3-opt2", "starting_structure": "a measured one from the Crystallography Open Database", "before_relaxation": {"space_group": "P6_3/mmc", "cell": {"a": 3.59, "c": 5.647}, "sites": [["Dy", "2c", "1/3", "2/3", 0.25]]}}, "measured": ["Measured at an unlisted temperature: a = 3.590 Å and c = 5.647 Å (Spedding et al., Acta Crystallographica, 1956; COD 9010993). The relaxed volume is 3.9% smaller."], "notes_on_the_results": {"notes": ["Relaxed Dy: space group P6_3/mmc, 2 atoms in the primitive cell, 30.28 Å³ per atom, 8.91 g/cm³", "Neighbours: Dy has 12 Dy (6 at 3.45 and 6 at 3.55 Å) [anticuboctahedron].", "Formation energy: 0.000 eV per atom, from hcp Dy (space group P6_3/mmc).", "Magnetism: no moments. No lower state came from starting with parallel or opposed spins. Dy's 4f moment is left out, since its 4f electrons are held in the core.", "Band gap (vdW-DF3-opt2): none, so it is a metal. The density of states at the Fermi level, averaged over about 0.1 eV, is 1.80 per eV per atom."]}, "run_times": {"this_calculation": ["VASP, vdW-DF3-opt2 single point, 7 runs (light settings): from 13 s (2 atoms, 100 k-points, spin-polarised) to 54 s (4 atoms, 378 k-points, spin-polarised) on 16 vCPUs, summing to 3.2 min.", "The learned potential PET-OMat, finite-difference Hessian to precondition DFT's relaxation, 2 runs (2 atoms): 10 to 11 s each on 4 vCPUs (AMD EPYC).", "VASP, vdW-DF3-opt2 relaxation, 2 runs (2 atoms): 41 s (847 k-points, 4 steps) and 56 s (2,250 k-points, 3 steps) on 16 vCPUs.", "VASP, vdW-DF3-opt2 single point with band energies (2 atoms, 847 k-points, bands at 174 k-points): 25 s on 16 vCPUs (AMD EPYC).", "Together these used 85 vCPU-minutes."]}}